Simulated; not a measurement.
{"film": "amorphous In–Ga oxide (In:Ga = 2:1)", "defect": "one H in an oxygen vacancy", "method": "Plane-wave PAW DFT in VASP 6.6.1, with the potentials In_d, Ga_d_GW, Zn, O and H, at 450 eV, in a periodic amorphous cell of about 72 metal atoms, made self-consistent at the one k-point (¼, ¼, ¼). Each run begins with a rough one in PBEsol, which in a charged cell gives a BRMIX warning, as it starts from neutral atoms. Every run is a single point at a structure that r²SCAN relaxed in our DFT code, in a cell that a learned potential had quenched. A defect's structure is a minimum from a search about one site. It needn't be the lowest there, nor its charge the stable one. The cell has one defect for about 100 O, and a uniform background cancels any charge. Its O are matched to the perfect film's by the least movement, which also names any vacant site, and a distance from the defect is from the nearest of that site and its H. r²SCAN and LAK are meta-GGAs, and HSE06 is a screened hybrid. A quadrupole coupling, as NMR sees it, is C_Q = eQV_zz/h, where V_zz is the largest principal value in size of the electric field gradient at the nucleus, with the atoms at rest and no spin. η is that tensor's asymmetry, from 0 to 1, and near 1 the sign of C_Q means little. Q is 2.85783 for ²H, −25.58 for ¹⁷O, 772 for ¹¹⁵In, 107 for ⁷¹Ga and 122 for ⁶⁷Zn, in mb (Pyykkö, Mol. Phys. 116, 1328, 2018), the last good to 8%. The cores are frozen, so their polarisation is left out. The atoms described are any H, any hydroxyl's O, the nearest metal to any H on metal and, where electrons are trapped, the nearby metal or pair of metals whose spheres gain most s electrons in r²SCAN. Beside an H, those must also match the metals that hold the electrons in our DFT code. If that leaves no O or no metal, the most changed one is added, which is that within 4 Å whose 1s level the defect moves most, up or down. In, Ga and Zn count as bonded to O within 2.65, 2.35 and 2.5 Å, and to H within 2.45, 2.2 and 2.25, and H to O within 1.3.", "film's_making": "The film is modelled by 8 cubic, periodic and stoichiometric cells of 180 atoms, with no surface and no hydrogen of their own. A learned potential cooled each from a melt, at 10 K/ps from 1,900 to 700 K, at no pressure. r²SCAN relaxed the cells to zero pressure, though a cube keeps a shear stress of about 1 GPa, and aged them: it put a vacancy (neutral, and +2) or a proton at each O, or a hydride beside each metal atom, relaxed, undid that and relaxed again, and kept any form that was over 0.04 eV lower with no O–O or metal–metal bond. A wider search can still find lower ones. A sputtered or ALD film isn't made so, and its structure may differ.", "known_errors": "Against PySCF's r²SCAN with all electrons in 11 small molecules, the gradients at In, Ga and Zn were on average 10 to 12% too small with the usual potentials, and 2 to 4% with semicore ones, which free the next s and p shells. With either they were about 4% too small at O, and 3% too large at H. In four cells of amorphous InGaZnO₄, semicore potentials raised In's by 10%, Ga's by 9% and Zn's by 4%. No value here is corrected for that. In five defects' cells with the usual potentials, a cutoff of 600 eV or four k-points moved an element's in r²SCAN by under 1% on average. No larger cell was tried, and no second code has repeated a film.", "lab_check": "Against seven measured couplings of Zn, Ga and O in crystalline oxides and hydroxides, r²SCAN's median miss was 20%, which misses our bar of 15%, LAK's 20% and HSE06's 18%. r²SCAN's were 20 to 26% too small at three Ga, 43% at the one Zn, and up to 17% too large at three O. With semicore potentials, which we tried afterwards, its median miss was 18%. We found none at In or H, or in a film.", "series": "Quadrupole couplings: single H atoms in oxygen vacancies in amorphous In–Ga oxide (In:Ga = 2:1)", "cell": {"name": "cell 4, site 86", "atoms_with_no_defect": "In48 Ga24 O108", "side_Å": 13.19, "film's_density_g/cm³": 6.44}, "charge": "+1", "hydrogen_is": "H on metal", "metals_about_the_vacant_site_in_the_perfect_film": "In2Ga2", "atoms_within_4_Å_of_the_defect_or_described_below,_by_their_numbers_in_this_cell,_xyz_in_Å": "the vacant site: 0.05 -0.22 -0.10; H 179: 0.00 0.00 0.00; Ga 66: -0.15 1.61 -0.28; In 45: -1.03 -1.53 1.31; O 126: -0.31 -2.40 -0.74; Ga 57: -0.87 -1.16 -1.99; In 11: 2.02 -1.64 -0.10; O 94: 0.79 -0.64 -2.64; O 79: -2.40 -0.51 -1.25; O 177: 0.82 2.39 1.11; O 83: 1.04 -2.28 1.61; O 175: -0.18 -0.25 2.86; O 125: 1.27 2.09 -1.55; O 154: -1.82 1.99 1.16; O 142: -1.41 2.06 -1.64; O 127: 2.76 -0.19 1.68; O 76: 3.06 -0.26 -1.29; Ga 64: 2.08 0.79 -2.60; Ga 54: 1.58 -0.87 2.95; O 81: -3.03 -0.97 1.63; In 41: 2.89 1.90 1.41; Ga 51: -0.59 3.53 1.72", "about_this_form": ["This form is a minimum in r²SCAN, but not in HSE06. Relaxing it in HSE06 in our DFT code led to another structure, with a move of 0.7 Å and a formation energy about 0.1 eV lower. All values here, HSE06's included, are at r²SCAN's structure."], "nuclei": [{"nucleus": "²H of atom 179", "is": "an H on metal", "neighbours_(and_how_many_O_each_metal_has)": "Ga at 1.64 Å (4 O), In at 2.26 Å (5 O); nearest O at 2.53 and 2.75 Å", "C_Q_MHz": {"r²SCAN": 0.064, "LAK": 0.067, "HSE06": 0.066}, "η": {"r²SCAN": 0.1, "LAK": 0.1, "HSE06": 0.11}}, {"nucleus": "¹⁷O of atom 126", "is": "the most changed O within 4 Å", "neighbours_(and_how_many_O_each_metal_has)": "Ga at 1.85 Å (4 O), In at 2.24 Å (5 O), In at 2.34 Å (5 O), In at 2.54 Å (6 O)", "from_the_defect_Å": 2.3, "in_the_perfect_film": "Ga at 1.84 Å (5 O), In at 2.10 Å (5 O), In at 2.52 Å (7 O), In at 2.57 Å (6 O)", "moved_from_there_Å": 0.22, "in_the_perfect_film_in_r²SCAN": {"C_Q_MHz": 2.98, "η": 0.65}, "C_Q_MHz": {"r²SCAN": -3.24, "LAK": -3.09, "HSE06": -3.39}, "η": {"r²SCAN": 0.75, "LAK": 0.74, "HSE06": 0.75}}, {"nucleus": "⁷¹Ga of atom 66", "is": "the nearest metal to an H on metal", "neighbours": "O at 1.87, 1.91, 1.96 and 2.24 Å; H at 1.64 Å; nearest metal Ga at 2.81 Å", "from_the_defect_Å": 1.64, "in_the_perfect_film": "O at 1.85, 1.86, 1.91, 1.95 and 2.29 Å; nearest metal Ga at 2.81 Å", "moved_from_there_Å": 0.04, "in_the_perfect_film_in_r²SCAN": {"C_Q_MHz": 19.6, "η": 0.78}, "C_Q_MHz": {"r²SCAN": 18.7, "LAK": 18.9, "HSE06": 19.1}, "η": {"r²SCAN": 0.95, "LAK": 0.94, "HSE06": 1.0}}], "other_atoms_within_4_Å": {"columns": "the atom (and its neighbours), its distance from the defect in Å, C_Q in MHz in the perfect film in r²SCAN, the same here in r²SCAN, LAK and HSE06, and η here in r²SCAN", "rows": ["In 45 (5 O and 1 H, was 6 O) 2.21 188 -186 -185 -196 0.58", "Ga 57 (4 O, was 5 O) 2.30 23.0 37.0 37.2 38.1 0.19", "In 11 (6 O, was 7 O) 2.43 -239 -271 -271 -286 0.20", "O 94 (InGa2, was In2Ga2) 2.68 4.07 4.81 4.62 4.90 0.84", "O 79 (In2Ga) 2.72 5.58 5.14 4.79 5.43 0.84", "O 177 (InGa2) 2.76 6.28 6.25 5.91 6.46 0.53", "O 83 (In3Ga) 2.85 -2.35 -2.55 -2.36 -2.74 0.30", "O 175 (InGa2) 2.88 4.97 5.08 4.69 5.35 0.92", "O 125 (InGa3) 2.90 5.10 5.06 4.86 5.16 0.17", "O 154 (In2Ga2) 2.94 2.71 2.45 2.32 2.59 0.92", "O 142 (In3Ga) 2.99 -3.02 -3.22 -3.11 3.31 0.97", "O 127 (In3Ga) 3.23 -3.22 -2.89 -2.77 -3.01 0.46", "O 76 (In3Ga) 3.24 2.98 3.22 3.00 3.39 0.74", "Ga 64 (5 O) 3.38 10.0 8.4 8.5 8.6 0.48", "Ga 54 (5 O) 3.46 -15.8 -15.5 -15.7 -16.2 0.34", "O 81 (In4) 3.57 -2.54 -2.78 -2.62 -2.92 0.74", "In 41 (5 O) 3.74 142 139 139 146 0.42", "Ga 51 (5 O) 3.97 13.0 12.7 13.0 13.1 0.52"]}, "run_times": ["r²SCAN ground state, with core levels and field gradients, in VASP, 2 runs (180 atoms): 1,030 to 1,107 s each on 16 vCPUs (AMD EPYC, Intel Xeon).", "LAK ground state, with core levels and field gradients, in VASP (180 atoms): 1,454 s on 16 vCPUs (AMD EPYC).", "HSE06 ground state, with core levels and field gradients, in VASP (180 atoms): 2,278 s on 16 vCPUs (AMD EPYC)."]}